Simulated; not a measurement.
{"formula": "La5In4Ge", "space_group": "P4/mmm", "property": "orbital make-up of the electronic states", "method": {"name": "r²SCAN, with Löwdin's projections of the states", "program": "our DFT code", "known_error": "In our tests on 61 crystals, our DFT code and VASP agreed within 0.05 eV on a centre and 1 point on a share nine times in ten, but another choice of orbitals often changes a share by 10 to 60% of itself, and typically moves a centre by 0.1 eV, or by 0.3 for an early metal's d and 0.7 for a metal's p."}, "notes": ["Our DFT code projects the states on free atoms' orbitals, made orthogonal by Löwdin's method, and our own script averages over energy, so counts and shares are approximate.", "A shell's centre is the mean energy of the middle 80% of its filled states, over all its element's atoms, and its marks are the means around their 10% and 90% points. Its count includes its share of the bonds, so a formally empty shell has one too.", "Energies are from the Fermi level, and states are counted down to −12 eV, or −17 for La 5d, In 5s, In 5p, Ge 4s and Ge 4p. A shell may have gaps between its marks, so its centre is a mean and needn't be a level. Weight in a distant band can pull a mark far out, and the centre too.", "Densities of states are of both spins, and are converged to about 5%, except beside narrow peaks and in dips. Those at the Fermi level are averaged over about 0.1 eV, so beside a steep edge they take in its tail.", "The rest of the states lies in shells that aren't named, such as most elements' outer s, or in no orbital, as between the atoms. Most metals' empty p shells aren't projected on, so their neighbours' counts and shares take in part of that weight.", "The d shell of La is wide enough to take in part of the neighbours' states, so its weight in the filled states and at the Fermi level can be too high.", "The f shell of La is empty in the free atom, so its count is mixed in from other states, and its weight in the filled states and at the Fermi level depends much on the projection.", "These states are calculated without spin–orbit coupling, which would split In 5p."], "structure": {"cell": {"a": 3.982, "c": 18.873}, "sites": [["La", "1a", 0, 0, 0], ["La", "2g", 0, 0, 0.2074], ["La", "2g", 0, 0, 0.4178], ["In", "2h", 0.5, 0.5, 0.1034], ["In", "2h", 0.5, 0.5, 0.3099], ["Ge", "1d", 0.5, 0.5, 0.5]], "relaxed_in": "r²SCAN", "starting_structure": "a calculated one from the Alexandria database"}, "values": {"filled_shells": {"La 5d": {"electrons_per_atom": 2.2, "centre_eV": -1.88, "lower_mark_eV": -5.7, "upper_mark_eV": -0.3}, "La 4f": {"electrons_per_atom": 0.2, "centre_eV": -1.07, "lower_mark_eV": -3.3, "upper_mark_eV": -0.2}, "In 5s": {"electrons_per_atom": 1.2, "centre_eV": -5.37, "lower_mark_eV": -6.2, "upper_mark_eV": -3.4}, "In 5p": {"electrons_per_atom": 1.9, "centre_eV": -1.5, "lower_mark_eV": -3.7, "upper_mark_eV": -0.4}, "Ge 4s": {"electrons_per_atom": 1.4, "centre_eV": -7.93, "lower_mark_eV": -8.3, "upper_mark_eV": -6.5}, "Ge 4p": {"electrons_per_atom": 2.8, "centre_eV": -1.73, "lower_mark_eV": -2.9, "upper_mark_eV": -0.5}}, "states_at_the_fermi_level_per_eV_per_atom": 0.49, "mean_states_per_eV_per_atom_in_ranges_from_the_fermi_level": {"−1.5 to 0 eV": 0.74, "−0.3 to 0 eV": 0.6, "0 to 0.3 eV": 0.48, "0 to 1.5 eV": 1.15}, "shares_at_the_fermi_level_percent": {"La 5d": 61, "In 5p": 20, "La 4f": 7, "Ge 4p": 5, "In 5s": 3, "Ge 4s": 1, "the rest": 3}, "states_at_the_fermi_level_per_eV_per_atom_of_its_element": {"La 5d": 0.6, "La 4f": 0.067, "In 5s": 0.04, "In 5p": 0.24, "Ge 4s": 0.041, "Ge 4p": 0.25}}, "ground_state": {"method": "r²SCAN", "program": "our DFT code", "energy_above_hull_meV_per_atom": 61, "magnetic_order": "none"}, "notes_on_the_results": {"notes": ["Within 1.5 eV of the Fermi level the density of states, per eV and atom and averaged over about 0.1 eV, is highest (1.70) at +1.40 eV. Within 1.5 eV of the Fermi level it is lowest (0.40) at +0.30 eV."]}, "run_times": {"this_property": ["Our DFT code, r²SCAN single point with density of states (10 atoms, 243 k-points, 1,156-point k-mesh for the density of states): 28 s on 16 vCPUs (AMD EPYC)."]}}